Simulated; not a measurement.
{"formula": "AlTiO3", "space_group": "P1", "property": "altermagnetism and spin splitting", "method": {"name": "r²SCAN+U (U = 1.4 eV on Ti)", "program": "dft", "known_error": "Its classing of a given order agreed with a second analysis for all 137 antiferromagnets in our tests, so it is as sure as the calculated order and structure."}, "notes": ["The remaining notes are on the crystal's structure and ground state.", "The crystal's structure is within 0.1 Å of space group P-1.", "r²SCAN+U can choose the wrong magnetic order, or give one to a crystal that really has none.", "A U can give moments to a compound with one d electron that really has none, as it does the metal SrVO₃, and VO₂, whose ions really pair.", "With a U, an order of the d orbitals can distort a crystal far more than it really does."], "values": {"is_altermagnet": false, "largest_spin_moment_within_a_sphere_μB": 0.68}, "structure": {"cell": {"a": 4.926, "b": 4.933, "c": 5.328, "alpha": 63.46, "beta": 63.83, "gamma": 60.2}, "sites": [["Al", "1a", 0, 0, 0], ["Al", "1a", 0.3038, 0.3044, 0.0909], ["Ti", "1a", 0.5147, 0.5011, 0.4851], ["Ti", "1a", 0.7854, 0.8113, 0.6061], ["O", "1a", 0.1069, 0.7061, 0.8117], ["O", "1a", 0.2078, 0.5893, 0.2889], ["O", "1a", 0.3817, 0.0916, 0.8098], ["O", "1a", 0.6009, 0.9258, 0.2712], ["O", "1a", 0.7113, 0.3762, 0.8073], ["O", "1a", 0.9366, 0.199, 0.2771]], "relaxed_in": "r²SCAN+U (U = 1.4 eV on Ti)", "starting_structure": "a calculated one from the Alexandria database"}, "ground_state": {"method": "r²SCAN+U", "program": "dft", "energy_above_hull_meV_per_atom": 33, "magnetic_order": "antiferromagnetic"}, "notes_on_the_results": {"notes": ["In the calculated order, spins are parallel out to 2.86 Å, and opposed in all of the Ti1–Ti2 pairs at 3.01 Å and in all at 4.02 Å. An element's sites are numbered as they come in the structure. The real crystal's pattern can be another.", "It isn't an altermagnet, since a translation takes one spin's atoms to the other's, which makes the two spins' bands the same at every k-point. None of the orders that were searched is one.", "The remaining notes are on the crystal's structure and ground state.", "The crystal's relaxation began in space group R-3 with 10 atoms in the primitive cell, and didn't keep that symmetry."]}}